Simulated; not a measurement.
{"formula": "Sn3Te2I2", "space_group": "C2/m", "property": "band gap", "method": {"name": "HSE06, without phonons or spin–orbit coupling, but for the values that name the coupling", "program": "dft", "known_error": "In our tests on 27 semiconductors to which it gave under 1 eV, HSE06 missed the measured gap by 0.2 eV on average."}, "notes": ["HSE06's band edges were sought on its k-mesh, at points where the ground state's bands lie at or near their edges, and where its own levels pointed to a narrower gap. So a place that symmetry doesn't fix is usually taken from those bands, and is only rough.", "The change that spin–orbit coupling makes to the gap is from HSE06 made self-consistent with it.", "In our tests on 16 gaps under 4 eV, HSE06 with the coupling was 0.2 eV narrower than measured on average, and it can be 1 eV narrower in an ionic crystal.", "Coordinates of k are in the reciprocal axes of the conventional cell."], "structure": {"cell": {"a": 14.825, "b": 4.482, "c": 7.79, "beta": 98.56}, "sites": [["Sn", "2a", 0, 0, 0], ["Sn", "4i", 0.2561, 0, 0.7747], ["Te", "4i", 0.3728, 0, 0.1226], ["I", "4i", 0.1137, 0, 0.3736]], "relaxed_in": "r²SCAN+rVV10", "starting_structure": "a calculated one from the Alexandria database"}, "values": {"band_gap_eV": 0.96, "gap_type": "direct", "valence_top_at": "near k = (0.92, 0, 0.13)", "conduction_bottom_at": "near k = (0.92, 0, 0.13)", "least_direct_gap_eV": 0.96, "band_gap_with_spin_orbit_eV": 0.79, "least_direct_gap_with_spin_orbit_eV": 0.79}, "ground_state": {"method": "r²SCAN+rVV10", "program": "dft", "energy_above_hull_meV_per_atom": 26, "band_gap_eV": 0.78, "band_gap_with_spin_orbit_eV": 0.59, "magnetic_order": "none"}, "run_times": {"this_property": ["HSE06 single point with band energies, 2 runs (7 atoms): 22 s (16 k-points, bands at 4 k-points) and 29 s (72 k-points, bands at 9 k-points) on 16 vCPUs (Intel Xeon).", "HSE06+SOC single point with band energies (7 atoms, 16 k-points, bands at 4 k-points): 2.9 min on 16 vCPUs (Intel Xeon).", "Together these used 60 vCPU-minutes."]}}